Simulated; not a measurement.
{"material": "amorphous Si₆₁Al₂₄Ca₁₅ oxynitride with 16% N", "family": "silicate glasses and oxynitrides", "design": {"base": "Si", "second": "Ca", "second_percent": 15, "third": "Al", "third_percent": 24, "fourth": null, "fourth_percent": 0, "nitrogen": 16}, "nominal_atomic_percent": {"Al": 9.22, "Ca": 5.77, "N": 9.85, "O": 51.72, "Si": 23.44}, "method": "One cell of this glass, which learned potentials quenched from the melt and DFT then relaxed. One cell's values scatter about the glass's. Springs kept the hot anions from pairing. So fast a quench leaves more disorder than a real glass has, and the composition may really crystallise or unmix. VASP then calculated the cells in r²SCAN+rVV10 at one k-point, without spin. A learned potential proposes how the ions follow a strain or a field, and directions in which it slides are pinned. That can leave one cell's modulus a fifth too high. The moduli are Voigt's averages, an upper bound. Neighbours are counted within 1.32 times the cation's usual distance to its three nearest anions, and their means are over the cations. The mean bond length averages each kind of bond's median. The formation energy is from the elements' crystals and molecules, with no correction. The electrons' responses are plain r²SCAN's. The spectrum is of independent electrons on a finer mesh, with the empty bands raised by HSE06's shift. Tauc's line is fitted where α is 30,000 to 200,000 per cm, and no gap is given where it ends well below the cells' lowest transitions. The index is at 633 nm, from ε∞ in a finite field, with that spectrum's dispersion.", "check_against_measurements": {"summary": "Against measurements on dense films and bulk glasses of oxides and oxynitrides, this method's mean error, and its root-mean-square error in a change, were: density 1% low and 5% (45 cases); Young's modulus 18% low and 21% (29 cases); index 1% high and 3% (34 cases); dielectric constant κ 3% low and 37% (76 cases); Tauc gap 13% low and 23% (31 cases, and 1 with no value). Over amorphous materials of all sorts, they were 1% high and 2% for 50 bond lengths, and 1% high and 13% for 53 coordination numbers. No formation energy or thermal conductivity was compared.", "properties": {"density": {"bar": "met", "least_change_taken_as_resolved": "12%"}, "Young's modulus": {"bar": "missed, with an error in a change of 21% (23% among films), against a bar of 11% and 64% for predicting no change", "least_change_taken_as_resolved": "26%"}, "refractive index": {"bar": "missed, with an error in a change of 4.1% among films, against a bar of 3.5% and 19% for predicting no change", "least_change_taken_as_resolved": "7%"}, "dielectric constant κ": {"bar": "missed, with an error in a change of 37% (45% among films), against a bar of 15% and 90% for predicting no change", "least_change_taken_as_resolved": "57%"}, "Tauc gap": {"bar": "missed, with an error in a change of 23%, against a bar of 9% and 39% for predicting no change", "least_change_taken_as_resolved": "26%"}, "mean bond length": {"bar": "missed, with an error in a change of 2.7% among films, against a bar of 2% and 22% for predicting no change", "least_change_taken_as_resolved": "4%"}, "mean coordination number": {"bar": "missed, with an error in a change of 13% (15% among films), against a bar of 10% and 69% for predicting no change", "least_change_taken_as_resolved": "17%"}}}, "atoms_in_the_cell": {"Al": 8, "Ca": 6, "N": 10, "O": 51, "Si": 24}, "density_g_per_cm3": 2.874, "youngs_modulus_gpa": 116.937, "mean_coordination": 4.526, "mean_bond_length_angstrom": 1.865, "formation_energy_ev_per_atom": -2.768, "bulk_modulus_gpa": 73.718, "shear_modulus_gpa": 47.319, "failures": [], "structure_from_the_learned_potential": {"cubic_cell_side_angstrom": 10.663, "positions_angstrom": {"Al": [[6.544, 0.326, 2.735], [3.52, 3.893, 1.668], [7.807, 7.027, 9.738], [1.718, 3.607, 6.022], [4.661, 3.274, 9.738], [8.845, 9.11, 3.546], [4.074, 4.941, 7.177], [0.602, 3.63, 3.069]], "Ca": [[8.772, 5.858, 3.656], [2.033, 0.723, 3.69], [7.307, 0.987, 5.886], [4.145, 6.339, 10.326], [1.161, 9.574, 10.263], [8.527, 9.117, 7.548]], "N": [[9.426, 1.723, 5.532], [7.277, 8.842, 10.158], [7.595, 6.811, 7.797], [9.438, 6.704, 10.566], [2.511, 0.197, 1.106], [6.145, 2.257, 9.159], [7.949, 0.826, 0.151], [1.178, 1.744, 9.932], [8.269, 4.547, 5.932], [1.158, 7.592, 1.057]], "O": [[1.672, 8.066, 6.889], [7.753, 0.508, 8.022], [1.562, 2.327, 7.24], [10.133, 6.628, 6.613], [9.731, 9.295, 0.543], [9.174, 2.424, 9.192], [6.091, 5.476, 4.733], [5.33, 7.78, 8.862], [6.693, 5.956, 10.504], [5.246, 0.312, 1.622], [3.672, 1.803, 8.75], [5.084, 1.241, 6.684], [3.637, 3.504, 6.046], [5.816, 4.348, 7.168], [10.245, 10.441, 3.526], [8.856, 9.767, 5.383], [5.147, 4.266, 0.592], [6.31, 10.28, 4.329], [10.556, 9.412, 8.261], [0.591, 5.347, 2.672], [1.792, 2.811, 1.892], [9.909, 2.336, 1.12], [2.151, 10.502, 8.115], [3.61, 9.161, 2.68], [4.399, 4.186, 3.138], [3.583, 2.624, 0.393], [7.721, 3.489, 0.61], [5.21, 10.337, 8.844], [3.889, 4.621, 8.915], [1.494, 2.911, 4.389], [6.324, 8.7, 6.513], [4.727, 8.153, 4.677], [9.599, 3.716, 3.728], [2.167, 5.409, 6.674], [7.554, 1.758, 2.676], [6.12, 2.876, 5.084], [9.509, 7.723, 2.597], [0.22, 4.253, 10.324], [4.701, 6.555, 6.836], [2.5, 6.954, 3.438], [2.783, 5.436, 1.248], [4.939, 6.743, 2.583], [9.306, 5.037, 8.529], [7.484, 7.957, 4.184], [4.446, 8.936, 0.238], [7.774, 9.774, 2.158], [0.043, 4.142, 6.155], [6.88, 5.11, 2.381], [0.923, 6.347, 8.799], [3.978, 1.402, 4.308], [0.787, 10.4, 5.832]], "Si": [[10.403, 2.703, 10.213], [8.275, 2.094, 1.288], [1.089, 9.567, 7.219], [2.071, 1.473, 8.428], [10.364, 5.622, 9.621], [6.23, 8.732, 4.863], [9.56, 3.373, 5.356], [10.158, 7.732, 1.088], [5.488, 5.346, 3.248], [5.153, 1.184, 8.304], [3.898, 7.74, 3.373], [1.707, 6.371, 2.081], [8.815, 5.708, 7.145], [1.079, 6.547, 7.167], [7.743, 1.559, 9.237], [5.633, 9.101, 9.762], [10.022, 0.249, 5.086], [6.695, 4.695, 0.811], [4.576, 2.283, 5.45], [8.177, 9.86, 0.541], [5.964, 7.318, 7.395], [6.574, 4.305, 5.795], [3.953, 10.069, 1.383], [2.224, 1.759, 0.66]]}}, "structure_relaxed_by_dft": {"cubic_cell_side_angstrom": 10.643, "positions_angstrom": {"Al": [[6.516, 0.334, 2.732], [3.523, 3.875, 1.673], [7.791, 7.013, 9.721], [1.721, 3.608, 5.993], [4.642, 3.264, 9.721], [8.826, 9.101, 3.542], [4.057, 4.93, 7.166], [0.586, 3.615, 3.046]], "Ca": [[8.784, 5.85, 3.644], [2.017, 0.725, 3.669], [7.287, 0.978, 5.882], [4.124, 6.33, 10.318], [1.151, 9.56, 10.24], [8.512, 9.097, 7.538]], "N": [[9.399, 1.722, 5.546], [7.255, 8.823, 10.152], [7.578, 6.788, 7.783], [9.426, 6.699, 10.546], [2.494, 0.189, 1.107], [6.132, 2.254, 9.142], [7.936, 0.83, 0.158], [1.179, 1.744, 9.903], [8.253, 4.529, 5.93], [1.169, 7.59, 1.063]], "O": [[1.692, 8.052, 6.868], [7.724, 0.499, 8.014], [1.556, 2.331, 7.21], [10.119, 6.63, 6.601], [9.716, 9.285, 0.537], [9.163, 2.416, 9.175], [6.082, 5.476, 4.733], [5.32, 7.75, 8.849], [6.677, 5.943, 10.477], [5.237, 0.292, 1.597], [3.667, 1.817, 8.731], [5.063, 1.228, 6.663], [3.631, 3.496, 6.025], [5.801, 4.344, 7.167], [10.222, 10.438, 3.512], [8.841, 9.75, 5.374], [5.135, 4.252, 0.601], [6.286, 10.261, 4.322], [10.547, 9.393, 8.236], [0.565, 5.338, 2.66], [1.786, 2.808, 1.881], [9.904, 2.337, 1.132], [2.163, 10.488, 8.089], [3.596, 9.133, 2.68], [4.402, 4.168, 3.144], [3.588, 2.602, 0.402], [7.72, 3.486, 0.609], [5.18, 10.314, 8.833], [3.87, 4.616, 8.905], [1.484, 2.9, 4.367], [6.314, 8.686, 6.509], [4.711, 8.126, 4.683], [9.566, 3.694, 3.708], [2.172, 5.396, 6.656], [7.535, 1.759, 2.68], [6.113, 2.87, 5.076], [9.502, 7.719, 2.6], [0.235, 4.251, 10.314], [4.68, 6.543, 6.81], [2.486, 6.92, 3.452], [2.776, 5.413, 1.256], [4.928, 6.734, 2.573], [9.311, 5.027, 8.509], [7.467, 7.938, 4.179], [4.406, 8.899, 0.227], [7.756, 9.763, 2.163], [0.052, 4.158, 6.111], [6.876, 5.11, 2.378], [0.94, 6.344, 8.783], [3.977, 1.39, 4.275], [0.796, 10.38, 5.807]], "Si": [[10.392, 2.702, 10.197], [8.268, 2.094, 1.298], [1.106, 9.553, 7.192], [2.069, 1.483, 8.403], [10.356, 5.62, 9.61], [6.213, 8.714, 4.859], [9.539, 3.366, 5.342], [10.147, 7.724, 1.088], [5.483, 5.34, 3.247], [5.146, 1.178, 8.285], [3.88, 7.717, 3.378], [1.699, 6.355, 2.078], [8.802, 5.695, 7.131], [1.084, 6.537, 7.147], [7.725, 1.561, 9.226], [5.613, 9.077, 9.747], [10.004, 0.26, 5.078], [6.685, 4.686, 0.808], [4.566, 2.274, 5.424], [8.157, 9.844, 0.546], [5.949, 7.294, 7.379], [6.561, 4.3, 5.792], [3.934, 10.035, 1.379], [2.219, 1.753, 0.658]]}}, "run_times": ["melt and quench on the learned potential PET-MAD-S 1.6, 6 runs (99 to 104 atoms): 3,558 to 4,304 s each on 4 vCPUs (Intel Xeon).", "r²SCAN+rVV10 relaxation in VASP, 6 runs (99 to 104 atoms): 235 to 474 s each on 16 vCPUs (AMD EPYC, Intel Xeon).", "r²SCAN response to a field in VASP, 4 runs (99 to 104 atoms): 975 to 1,500 s each on 16 vCPUs (AMD EPYC).", "r²SCAN+rVV10 force constants in VASP, 4 runs (99 to 104 atoms): 370 to 482 s each on 16 vCPUs (Intel Xeon).", "r²SCAN+rVV10 elastic constants in VASP, 6 runs (99 to 104 atoms): 640 to 1,042 s each on 16 vCPUs (AMD EPYC, Intel Xeon).", "HSE06 levels in VASP, 4 runs (99 to 104 atoms): 138 to 177 s each on 16 vCPUs (AMD EPYC, Intel Xeon).", "r²SCAN optical spectrum in VASP, 4 runs (99 to 104 atoms): 387 to 557 s each on 16 vCPUs (Intel Xeon).", "r²SCAN response to a field in VASP (again, by damped steps, as the Born charges had missed their sum rule), 2 runs (99 to 102 atoms): 1,573 to 2,002 s each on 16 vCPUs (AMD EPYC)."]}